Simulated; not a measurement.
{"material": "amorphous Si₅₅B₄₅ oxynitride with 37% N", "family": "silicate glasses and oxynitrides", "design": {"base": "Si", "second": "B", "second_percent": 45, "third": null, "third_percent": 0, "fourth": null, "fourth_percent": 0, "nitrogen": 37}, "nominal_atomic_percent": {"B": 18.02, "N": 22.19, "O": 37.78, "Si": 22.02}, "method": "One cell of this glass, which learned potentials quenched from the melt and DFT then relaxed. One cell's values scatter about the glass's. Springs kept the hot anions from pairing. So fast a quench leaves more disorder than a real glass has, and the composition may really crystallise or unmix. VASP then calculated the cells in r²SCAN+rVV10 at one k-point, without spin. A learned potential proposes how the ions follow a strain or a field, and directions in which it slides are pinned. That can leave one cell's modulus a fifth too high. The moduli are Voigt's averages, an upper bound. Neighbours are counted within 1.32 times the cation's usual distance to its three nearest anions, and their means are over the cations. The mean bond length averages each kind of bond's median. The formation energy is from the elements' crystals and molecules, with no correction. The electrons' responses are plain r²SCAN's. The spectrum is of independent electrons on a finer mesh, with the empty bands raised by HSE06's shift. Tauc's line is fitted where α is 30,000 to 200,000 per cm, and no gap is given where it ends well below the cells' lowest transitions. The index is at 633 nm, from ε∞ in a finite field, with that spectrum's dispersion.", "check_against_measurements": {"summary": "Against measurements on dense films and bulk glasses of oxides and oxynitrides, this method's mean error, and its root-mean-square error in a change, were: density 1% low and 5% (45 cases); Young's modulus 18% low and 21% (29 cases); index 1% high and 3% (34 cases); dielectric constant κ 3% low and 37% (76 cases); Tauc gap 13% low and 23% (31 cases, and 1 with no value). Over amorphous materials of all sorts, they were 1% high and 2% for 50 bond lengths, and 1% high and 13% for 53 coordination numbers. No formation energy or thermal conductivity was compared.", "properties": {"density": {"bar": "met", "least_change_taken_as_resolved": "12%"}, "Young's modulus": {"bar": "missed, with an error in a change of 21% (23% among films), against a bar of 11% and 64% for predicting no change", "least_change_taken_as_resolved": "26%"}, "refractive index": {"bar": "missed, with an error in a change of 4.1% among films, against a bar of 3.5% and 19% for predicting no change", "least_change_taken_as_resolved": "7%"}, "dielectric constant κ": {"bar": "missed, with an error in a change of 37% (45% among films), against a bar of 15% and 90% for predicting no change", "least_change_taken_as_resolved": "57%"}, "Tauc gap": {"bar": "missed, with an error in a change of 23%, against a bar of 9% and 39% for predicting no change", "least_change_taken_as_resolved": "26%"}, "mean bond length": {"bar": "missed, with an error in a change of 2.7% among films, against a bar of 2% and 22% for predicting no change", "least_change_taken_as_resolved": "4%"}, "mean coordination number": {"bar": "missed, with an error in a change of 13% (15% among films), against a bar of 10% and 69% for predicting no change", "least_change_taken_as_resolved": "17%"}}}, "caution": "Some of these results are doubtful; see the notes after them.", "atoms_in_the_cell": {"B": 18, "N": 22, "O": 38, "Si": 22}, "density_g_per_cm3": 2.233, "youngs_modulus_gpa": 87.872, "mean_coordination": 3.5, "mean_bond_length_angstrom": 1.575, "formation_energy_ev_per_atom": -2.039, "bulk_modulus_gpa": 58.823, "shear_modulus_gpa": 35.12, "failures": [], "structure_from_the_learned_potential": {"cubic_cell_side_angstrom": 10.873, "positions_angstrom": {"B": [[4.797, 10.053, 3.416], [0.487, 9.891, 10.475], [4.642, 3.752, 1.159], [0.065, 3.866, 1.243], [2.017, 0.776, 9.326], [1.064, 3.975, 6.445], [3.661, 9.294, 8.071], [1.536, 8.116, 8.959], [5.592, 9.846, 0.09], [7.666, 1.342, 3.368], [7.312, 1.096, 7.379], [4.305, 2.475, 3.231], [8.83, 0.132, 7.637], [10.33, 9.856, 2.01], [9.756, 5.999, 0.971], [9.07, 4.542, 5.64], [9.358, 6.936, 5.315], [6.531, 7.458, 6.106]], "N": [[9.642, 7.245, 6.694], [2.893, 1.639, 8.989], [0.073, 10.557, 0.838], [9.462, 8.061, 4.423], [6.121, 9.501, 3.026], [7.13, 8.689, 6.688], [0.429, 8.495, 9.939], [2.013, 0.501, 5.038], [7.534, 10.848, 8.299], [0.329, 9.732, 3.226], [8.697, 1.505, 7.097], [0.634, 1.601, 2.918], [2.98, 8.505, 9.074], [8.985, 9.279, 2.012], [4.636, 2.447, 1.774], [3.755, 2.351, 6.428], [0.668, 4.308, 2.527], [7.698, 0.895, 2.17], [10.171, 6.623, 2.185], [1.225, 3.186, 5.256], [6.096, 0.867, 6.641], [3.002, 2.736, 3.69]], "O": [[7.458, 7.172, 2.731], [1.674, 3.593, 7.6], [8.704, 8.253, 8.967], [4.947, 6.394, 9.314], [4.005, 4.113, 8.485], [9.034, 6.827, 0.157], [6.908, 9.935, 0.4], [7.782, 1.712, 4.595], [0.768, 6.779, 4.324], [9.51, 3.385, 5.083], [1.48, 8.868, 5.36], [9.585, 9.959, 7.222], [6.155, 3.605, 6.203], [10.318, 6.112, 9.01], [6.573, 4.464, 8.67], [3.042, 9.89, 7.027], [0.291, 5.117, 6.539], [2.183, 6.49, 2.419], [4.099, 0.042, 2.632], [3.328, 6.807, 0.309], [8.485, 4.508, 6.876], [5.141, 8.595, 10.725], [5.169, 4.031, 10.805], [5.955, 7.424, 4.882], [4.125, 4.784, 1.905], [0.316, 2.655, 0.629], [5.026, 9.466, 8.16], [10.189, 0.735, 5.026], [1.111, 10.758, 9.555], [4.761, 0.075, 0.098], [6.576, 6.275, 6.788], [4.765, 7.191, 2.578], [5.255, 2.114, 4.197], [2.436, 1.038, 0.89], [9.047, 5.68, 4.862], [10.113, 4.739, 0.582], [1.289, 7.317, 7.869], [4.119, 9.611, 4.579]], "Si": [[6.907, 4.726, 7.118], [2.735, 9.906, 5.451], [9.159, 1.859, 5.502], [0.862, 1.234, 1.271], [3.646, 6.322, 1.811], [0.313, 8.382, 4.353], [4.026, 0.928, 1.256], [5.358, 2.223, 5.846], [8.736, 8.535, 7.37], [6.07, 7.804, 3.313], [10.862, 6.371, 7.517], [6.296, 10.074, 7.37], [2.592, 2.106, 5.25], [0.726, 6.003, 2.899], [0.586, 0.366, 4.07], [9.842, 7.468, 9.791], [7.435, 10.141, 1.912], [5.153, 4.784, 9.38], [1.318, 3.098, 3.504], [3.111, 2.893, 7.94], [4.11, 7.595, 10.025], [8.979, 7.748, 2.795]]}}, "structure_relaxed_by_dft": {"cubic_cell_side_angstrom": 10.873, "positions_angstrom": {"B": [[4.801, 10.056, 3.405], [0.487, 9.91, 10.479], [4.63, 3.752, 1.148], [0.062, 3.877, 1.238], [2.068, 0.781, 9.349], [1.05, 3.933, 6.464], [3.659, 9.298, 8.07], [1.53, 8.134, 8.958], [5.588, 9.843, 0.075], [7.674, 1.337, 3.372], [7.324, 1.087, 7.373], [4.301, 2.472, 3.222], [8.831, 0.126, 7.642], [10.32, 9.867, 2.015], [9.757, 6.014, 0.976], [9.069, 4.534, 5.641], [9.37, 6.928, 5.315], [6.53, 7.458, 6.103]], "N": [[9.652, 7.234, 6.694], [2.979, 1.623, 9.032], [0.061, 10.569, 0.84], [9.466, 8.058, 4.43], [6.126, 9.507, 3.025], [7.138, 8.684, 6.683], [0.423, 8.52, 9.934], [2.022, 0.505, 5.026], [7.532, 10.848, 8.307], [0.332, 9.729, 3.224], [8.708, 1.497, 7.096], [0.626, 1.605, 2.916], [2.974, 8.519, 9.077], [8.978, 9.296, 2.025], [4.629, 2.449, 1.764], [3.759, 2.342, 6.426], [0.661, 4.314, 2.523], [7.687, 0.907, 2.166], [10.166, 6.632, 2.197], [1.236, 3.196, 5.252], [6.105, 0.851, 6.629], [3.004, 2.747, 3.684]], "O": [[7.455, 7.168, 2.736], [1.633, 3.481, 7.613], [8.696, 8.253, 8.958], [4.906, 6.393, 9.289], [3.977, 4.121, 8.444], [9.037, 6.858, 0.171], [6.902, 9.944, 0.393], [7.793, 1.698, 4.602], [0.765, 6.784, 4.338], [9.526, 3.375, 5.098], [1.488, 8.872, 5.362], [9.589, 9.954, 7.217], [6.17, 3.584, 6.206], [10.323, 6.124, 9.025], [6.558, 4.473, 8.668], [3.046, 9.908, 7.029], [0.318, 5.102, 6.577], [2.182, 6.483, 2.436], [4.094, 0.036, 2.616], [3.317, 6.82, 0.32], [8.489, 4.51, 6.88], [5.143, 8.587, 10.714], [5.115, 4.027, 10.775], [5.938, 7.435, 4.883], [4.144, 4.795, 1.906], [0.323, 2.665, 0.624], [5.029, 9.45, 8.149], [10.206, 0.73, 5.029], [1.139, 10.781, 9.573], [4.744, 0.066, 0.081], [6.577, 6.265, 6.77], [4.753, 7.209, 2.584], [5.251, 2.103, 4.192], [2.428, 1.039, 0.89], [9.06, 5.67, 4.86], [10.106, 4.752, 0.584], [1.289, 7.326, 7.873], [4.123, 9.622, 4.578]], "Si": [[6.908, 4.72, 7.118], [2.741, 9.914, 5.454], [9.169, 1.847, 5.507], [0.854, 1.241, 1.271], [3.644, 6.326, 1.82], [0.309, 8.392, 4.367], [4.022, 0.926, 1.242], [5.364, 2.205, 5.844], [8.743, 8.529, 7.36], [6.067, 7.811, 3.315], [10.869, 6.368, 7.527], [6.3, 10.068, 7.369], [2.601, 2.11, 5.244], [0.719, 6.008, 2.91], [0.596, 0.362, 4.064], [9.836, 7.486, 9.794], [7.435, 10.153, 1.904], [5.122, 4.783, 9.355], [1.319, 3.104, 3.499], [3.11, 2.859, 7.947], [4.096, 7.598, 10.023], [8.972, 7.761, 2.804]]}}, "notes_on_the_results": {"known_limit": "Over the 6 cells of amorphous Si₅₅B₄₅ oxynitride with 37% N, 9 of the 108 B atoms have only two neighbours. The learned potential's fast quench often leaves such atoms, so boron's coordination here, and the properties that depend on it, needn't be a real glass's."}, "run_times": ["melt and quench on the learned potential PET-MAD-S 1.6, 6 runs (97 to 100 atoms): 3,770 to 8,884 s each on 4 vCPUs (AMD EPYC, Intel Xeon).", "r²SCAN+rVV10 relaxation in VASP, 6 runs (97 to 100 atoms): 177 to 1,205 s each on 16 vCPUs (AMD EPYC, Intel Xeon).", "r²SCAN response to a field in VASP, 4 runs (97 to 100 atoms): 568 to 1,666 s each on 16 vCPUs (AMD EPYC, Intel Xeon).", "r²SCAN+rVV10 force constants in VASP, 4 runs (97 to 100 atoms): 301 to 498 s each on 16 vCPUs (AMD EPYC, Intel Xeon).", "r²SCAN+rVV10 elastic constants in VASP, 6 runs (97 to 100 atoms): 491 to 2,073 s each on 16 vCPUs (AMD EPYC, Intel Xeon).", "HSE06 levels in VASP, 4 runs (97 to 100 atoms): 86 to 134 s each on 16 vCPUs (AMD EPYC, Intel Xeon).", "r²SCAN optical spectrum in VASP, 4 runs (97 to 100 atoms): 295 to 514 s each on 16 vCPUs (AMD EPYC, Intel Xeon)."]}